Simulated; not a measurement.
{"formula": "MnWO3", "space_group": "R-3", "property": "surface energy and band edges", "of": {"face": "(1 0 -1 1)", "termination": "O, with Mn at 0.35 Å beneath it as cut"}, "method": {"name": "r²SCAN+U (U = 1.7 eV on Mn and 3 eV on W) on a slab", "program": "dft"}, "notes": ["Those differ slightly, which adds to the error of any difference between the runs, and can by itself fail a check.", "The cut breaks 14.8 Mn–O (2.08 to 2.35 Å) and 7.4 W–O (2.08 Å) bonds per nm², for the two new faces together.", "In the slab, the orbitals that have a U started from the crystal's own filling. The free atoms were slightly shaken. The outer ions' other fillings weren't searched, and one may lie lower.", "The slab is bare and stoichiometric. A learned potential (PET-OMat) chose its cut and starting positions, from which r²SCAN+U relaxed it.", "The values leave out spin–orbit coupling.", "The remaining notes are on the crystal's structure and ground state.", "The gap in r²SCAN+U may be too narrow, but a U on Mo or W can also open a gap in a crystal that is really a metal.", "The magnetic orders were compared without spin–orbit coupling, which is strong on W, and can change which is lowest.", "r²SCAN+U can choose the wrong magnetic order, or give one to a crystal that really has none."], "caution": "Some of these results are doubtful; see the notes after them.", "values": {"surface_energy_J_per_m2": null, "ionisation_energy_eV": null, "electron_affinity_eV": null}, "structure": {"cell": {"a": 5.274, "c": 14.649}, "sites": [["Mn", "6c", 0, 0, 0.1366], ["W", "6c", 0, 0, 0.3445], ["O", "18f", 0.015, 0.3105, 0.2543]], "relaxed_in": "r²SCAN+U (U = 1.7 eV on Mn and 3 eV on W)", "starting_structure": "a calculated one from the Open Quantum Materials Database", "slab": {"atoms": 30, "thickness_A": 13.1, "surface_cell": {"a": 5.27, "b": 5.75, "gamma": 117.3}}}, "ground_state": {"method": "r²SCAN+U", "program": "dft", "energy_above_hull_meV_per_atom": 140, "magnetic_order": "ferrimagnetic"}, "notes_on_the_results": {"notes": ["The slab, or the cell that it's set against, may not have kept the crystal's state of spins and orbitals. So its figures are unreliable, and none is given as a value.", "The remaining notes are on the crystal's structure and ground state.", "The lowest calculated mixture of competing phases rests on the fitted energy of W, with which that metal's compounds are usually off by 0.1 eV for each of its atoms, and seldom by over 0.3. Alloys and other metal-rich compounds of W are left out in r²SCAN+U, and one of them might lower the mixture.", "A U works against bonds between atoms of Mo or W, and favours moments in their place. In this crystal, atoms of Mo or W have moments, and their polyhedra share edges or faces. Not all such neighbours really bond. But if these do, their moments, their couplings and the gap may be false, and a form with shorter bonds may be more stable. An oxide may also seem much more stable than it is: of 36 with such moments, the U lowered the energy above the hull in 28, and by over 100 meV per atom in 11."], "on_the_method": {"known_error": "None applies, since it gives no value."}}, "run_times": {"this_property": ["The learned potential PET-OMat, first guess at the structure, which DFT may not use (10 atoms): 9 s on 4 vCPUs (AMD EPYC).", "The learned potential PET-OMat, screening and relaxations of candidate slabs, 3 runs (at most 96 atoms): from 84 s (1 face) to 4.4 min (14 faces) on 16 vCPUs, summing to 7.4 min.", "r²SCAN+U relaxation in a fixed cell, 7 runs (spin-polarised): from 15 s (10 atoms, 80 k-points, 5 steps) to 2.9 min (50 atoms, 16 k-points, cell with vacuum, 6 steps) on 16 vCPUs (AMD EPYC), summing to 8.8 min.", "r²SCAN+U single point, 3 runs (10 atoms, spin-polarised): from 18 s (108 k-points) to 19 s (96 k-points) on 4 vCPUs (AMD EPYC), summing to 56 s.", "r²SCAN+U single point, 5 runs (spin-polarised, cell with vacuum): from 15 s (30 atoms, 9 k-points) to 51 s (50 atoms, 16 k-points) on 16 vCPUs (AMD EPYC), summing to 2.9 min.", "r²SCAN+U single point with band energies (50 atoms, 16 k-points, bands at 38 k-points, spin-polarised, cell with vacuum): 2.5 min on 16 vCPUs (AMD EPYC).", "r²SCAN+U single point with band energies (10 atoms, 4×4×4 k-mesh, bands at 1 k-point, spin-polarised): 11 s on 4 vCPUs (AMD EPYC).", "HSE06 single point with band energies (10 atoms, 4×4×4 k-mesh, bands at 1 k-point, spin-polarised): 25 s on 16 vCPUs (AMD EPYC).", "PBEsol+U single point, 2 runs (10 atoms, 25 k-points, spin-polarised): 5 s each on 4 vCPUs (AMD EPYC).", "PBEsol+U search for the lowest filling of the orbitals (10 atoms, 25 k-points, spin-polarised, light settings): 23 s on 4 vCPUs (AMD EPYC).", "HSE06 single point with band energies (10 atoms, 4×4×4 k-mesh, bands at 1 k-point, spin-polarised): 41 s on 16 vCPUs (AMD EPYC).", "HSE06 single point (30 atoms, 9 k-points, spin-polarised, cell with vacuum): 16 min on 16 vCPUs (AMD EPYC).", "Together these used 11 vCPU-hours.", "These runs were for 3 cuts of its faces together."]}}